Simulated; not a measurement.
{"formula": "SrCeVO4", "space_group": "I4mm", "property": "orbital make-up of the electronic states", "method": {"name": "r²SCAN+U (U = 1 eV on Ce and 1 eV on V), with Löwdin's projections of the states", "program": "dft", "known_error": "We haven't tested it with a U on an f shell, and without a U another choice of orbitals often changes a share by 10 to 60% of itself, and typically moves a centre by 0.1 eV, or by 0.3 for an early metal's d and 0.7 for a metal's p."}, "notes": ["The DFT code projects the states on free atoms' orbitals, made orthogonal by Löwdin's method, and our own script averages over energy, so counts and shares are approximate.", "A shell's centre is the mean energy of the middle 80% of its filled states, over all its element's atoms, and its marks are the means around their 10% and 90% points. Its count includes its share of the bonds, so a formally empty shell has one too.", "What a shell has below the lowest energy that is counted, as in the 2s bands of N, O and F, is left out, so its count can be short.", "Energies are from the valence-band top, and states are counted down to −12 eV. A shell may have gaps between its marks, so its centre is a mean and needn't be a level. Weight in a distant band can pull a mark far out, and the centre too.", "The U lowers the filled states of the shell that it acts on and raises the empty ones, so these figures depend on its size.", "The shares of the highest filled and the lowest empty state are means over any states that are degenerate with them. Those within 0.3 eV can differ, since a flatter band nearby can outweigh that state.", "The rest of the states lies in shells that aren't named, such as most elements' outer s, or in no orbital, as between the atoms. Most metals' empty p shells aren't projected on, so their neighbours' counts and shares take in part of that weight.", "The empty d shell of Sr is projected on for the shares, and not for the counts.", "The d shells of Sr and Ce are wide enough to take in part of the neighbours' states, so their weight in the filled states can be too high.", "These states are calculated without spin–orbit coupling, which would split Ce 4f.", "The remaining notes are on the crystal's structure and ground state.", "In our tests on oxides, the gap in r²SCAN with a U missed measured ones by 0.5 eV on average, and was about as often too wide as too narrow.", "r²SCAN+U can choose the wrong magnetic order, or give one to a crystal that really has none."], "caution": "The crystal's structure or ground state is in some doubt; see the notes after the results.", "structure": {"cell": {"a": 3.856, "c": 12.618}, "sites": [["Sr", "2a", 0, 0, 0], ["Ce", "2a", 0, 0, 0.2878], ["V", "2a", 0, 0, 0.6419], ["O", "2a", 0, 0, 0.469], ["O", "2a", 0, 0, 0.8091], ["O", "4b", 0, 0.5, 0.1479]], "relaxed_in": "r²SCAN+U (U = 1 eV on Ce and 1 eV on V)", "starting_structure": "a calculated one from the Alexandria database"}, "values": {"filled_shells": {"Ce 5d": {"electrons_per_atom": 1.2, "centre_eV": -4.33, "lower_mark_eV": -5.9, "upper_mark_eV": -2.6}, "Ce 4f": {"electrons_per_atom": 1.2, "centre_eV": -0.35, "lower_mark_eV": -3.3, "upper_mark_eV": 0.0}, "V 3d": {"electrons_per_atom": 3.1, "centre_eV": -2.74, "lower_mark_eV": -6.1, "upper_mark_eV": -0.3}, "O 2p": {"electrons_per_atom": 5.0, "centre_eV": -4.07, "lower_mark_eV": -5.9, "upper_mark_eV": -2.8}}, "shares_within_0.3_eV_of_the_valence_band_top_percent": {"Ce 4f": 87, "V 3d": 7, "O 2p": 4, "Ce 5d": 1}, "shares_within_0.3_eV_of_the_conduction_band_bottom_percent": {"V 3d": 87, "Ce 4f": 4, "O 2p": 4, "Ce 5d": 3, "Sr 4d": 1, "the rest": 1}, "shares_of_the_highest_filled_state_percent": {"Ce 4f": 85, "V 3d": 8, "O 2p": 5, "Ce 5d": 1, "Sr 4d": 1}, "shares_of_the_lowest_empty_state_percent": {"V 3d": 89, "Ce 5d": 4, "Ce 4f": 3, "Sr 4d": 2, "O 2p": 1, "the rest": 1}}, "ground_state": {"method": "r²SCAN+U", "program": "dft", "energy_above_hull_meV_per_atom": 7, "magnetic_order": "antiferromagnetic"}, "notes_on_the_results": {"notes": ["The remaining notes are on the crystal's structure and ground state.", "The crystal lies 7 meV per atom above another structure of this formula, one built by analogy with a form of SrLaVO₄, in space group Aem2.", "An order of the f orbitals strains the crystal by up to 0.4% and shifts atoms by up to 0.05 Å, which is averaged out in the structure that is given.", "The electrons with a U may settle in several states, and this is the lowest that a search found in this cell."]}, "run_times": {"this_property": ["r²SCAN+U single point with density of states, 2 runs (14 atoms, 6×6×6 k-mesh, 1,210-point k-mesh for the density of states, spin-polarised): 86 s to 2.4 min each on 16 vCPUs (Intel Xeon).", "Of these, the runs added for the analysis of the shells (methods run: r²SCAN+U) used 39 vCPU-minutes.", "Of these, the runs added for the analysis of the band edges (methods run: r²SCAN+U) used 23 vCPU-minutes.", "A calculation may also rest on runs that weren't added for it."]}}